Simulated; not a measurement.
{"material": "amorphous SiO₂/largely crystalline HfO₂ with an oxide layer of Li, at 10.9×10¹⁴ cations/cm²", "family": "thinner and thicker dipole layers between amorphous silica and largely crystalline hafnia", "design": {"dopant": "Li", "codopant": null, "share": 50, "cations": 12}, "added_cations_1e14_per_cm2": {"Li": 10.88}, "method": "Learned potentials made this structure. NEP89 quenched the two films, and PET-MAD relaxed them, and then, with every mass set to 25 u, melted the middle of the stack at 5000 K, held it at 3200 K for 4.5 ps, cooled it to 1400 K in 9 ps and then to 100 K, and relaxed it. r²SCAN at 500 eV (PAW, Γ point, dipole correction) then relaxed it for up to 12 steps, towards 0.12 eV/Å. Atoms tagged 0 stayed where the potentials put them, and those tagged 2 moved as one body. The undoped stacks' and crystalline oxides' values were calculated beforehand in the DFT code, with the same PAW files. A threshold shift is the vacuum step of a blank, which is the same stack with a layer of HfO₂, less this stack's. The blank's layer has as many cations as this one. What HSE06 adds to the blank is taken from a blank with eight. No cell was tested for whether bonds still join the silica to the hafnia.", "check_against_measurements": "At this dose the method failed its check. With La, Al and Y, mean shifts from the blank were 0.37 V off, where predicting no shift gives 0.29, though the three came out in the measured order. From the stack with no layer, which wasn't the check's zero, they were 0.20 V off. The measured values were interpolated or scaled from other doses, and the other elements and quantities are unchecked at this one. No measured shift was compared for Li.", "limits": "There is no silicon channel, gate metal or fixed charge, and the layer was put at the interface by hand. The potentials have no explicit long-range electrostatics. PET-MAD's energies favour large dipoles more than r²SCAN's do, so it probably exaggerates differences between layers. The slab's free faces can set its gap. The melt's height is fixed by an assumed volume for each oxide, which the added thickness mostly repeats.", "note": "This is one small glass. Its step scatters from glass to glass by 0.6 to 1.2 V, depending on the layer, so only the mean of many is a prediction. A state's shares are as the DFT code divides it among the atoms, and another division would give other shares.", "zero_of_the_shifts": "The blank only adds HfO₂ to HfO₂, which should shift nothing, yet its vacuum step lies 0.41 ± 0.05 V from that of the stack with no layer, for an unknown cause. So the zero of these shifts is unsure by about that much, and those from the blank were mostly more negative than the measured ones.", "threshold_shift_of_all_cells_V": {"mean": -1.073, "standard_error": 0.085, "cells": 125, "mean_from_the_stack_with_no_layer": -0.671}, "r2SCAN": {"vacuum_step_hafnia_less_silica_eV": -0.373, "slab_gap_eV": 3.831, "highest_filled_state_shares": {"Si": 0.0, "O": 0.95, "Hf": 0.05, "Li": 0.0}, "lowest_empty_state_shares": {"Si": 0.21, "O": 0.49, "Hf": 0.25, "Li": 0.04}, "threshold_shift_V": -1.742, "largest_force_left_eV_per_angstrom": 0.116, "dopants": {"Li": {"effective_coordination_number": 3.24, "oxygen_bond_angstrom": 1.947, "share_of_its_oxygens_on_Si": 0.56, "share_of_its_oxygens_on_Hf": 0.59}}, "Si_O_Si_bridges": 40, "oxygens_on_one_Si": 15, "O_O_bonds": 0}, "structure_from_the_learned_potentials": {"cell_angstrom": [10.5, 10.5, 28.0], "elements": "Si O Si O Si O Si Si O O O Si O Si O O O Si O O O O Si O Si O O O O Si O O O O O O Si Si Si Si Si O O O O O Si O O O O O O O O O Si O O O Si Si O O O Si O Si O O Si Si O O Hf Hf O O Hf O Hf O O O O Hf Hf O Hf O Hf O O Hf O O O O O Hf O Hf O O O O Hf O O O O Hf O O Hf O O Hf Hf O O Hf O Hf Hf O Hf O O O Hf O O O Hf O O O O O O Hf Hf O O O Li Li O Li O Li Li Li Li O O Li Li Li Li Li", "tags": "010100001111110111111101100110010010111010000111100000100001010011010010121221122121122112221112211121211111221211112211122212121221221222121222111111111111111111", "positions_angstrom": [[3.743, 9.258, 7.406], [8.136, 1.962, 13.005], [0.996, 9.025, 6.564], [4.88, 1.371, 11.043], [5.669, 6.847, 7.572], [3.729, 0.395, 7.619], [1.188, 6.043, 6.245], [9.689, 3.949, 6.014], [8.983, 9.285, 12.763], [4.134, 9.554, 12.328], [8.165, 7.314, 14.281], [8.726, 1.282, 9.437], [1.483, 7.124, 10.12], [0.383, 4.076, 11.592], [6.398, 7.084, 8.997], [6.3, 6.206, 15.678], [3.693, 3.901, 10.744], [7.708, 5.894, 14.937], [0.37, 4.467, 9.99], [8.318, 8.235, 10.456], [5.049, 5.633, 12.707], [7.397, 2.688, 15.874], [3.985, 4.706, 6.366], [7.405, 4.911, 13.671], [1.717, 2.205, 13.491], [5.349, 4.508, 5.441], [6.988, 3.467, 7.274], [8.703, 2.622, 10.315], [0.562, 2.249, 14.658], [10.188, 5.199, 8.679], [9.614, 4.097, 7.641], [8.989, 0.13, 10.522], [8.946, 6.193, 8.964], [3.477, 3.138, 6.605], [1.388, 5.182, 12.257], [4.702, 2.614, 8.686], [6.483, 5.146, 12.307], [9.468, 8.185, 13.882], [4.568, 2.725, 10.279], [4.295, 1.884, 7.302], [8.185, 2.994, 11.816], [2.595, 9.152, 6.257], [4.532, 5.652, 7.617], [8.241, 4.316, 5.308], [0.747, 9.041, 8.175], [5.212, 0.812, 13.672], [1.365, 6.35, 13.46], [7.317, 6.052, 11.225], [0.004, 7.226, 13.059], [8.18, 1.117, 6.27], [0.695, 7.567, 5.898], [9.844, 1.242, 8.279], [0.072, 10.287, 6.076], [0.232, 5.026, 5.427], [1.452, 9.517, 10.715], [2.716, 5.594, 5.841], [6.854, 4.629, 6.123], [5.634, 1.477, 6.49], [7.288, 1.22, 8.681], [6.663, 10.042, 11.676], [9.772, 1.103, 6.628], [8.167, 9.552, 11.392], [5.046, 8.304, 7.069], [3.22, 8.6, 8.799], [6.645, 3.642, 11.572], [7.735, 6.833, 9.888], [6.85, 6.189, 6.633], [1.696, 8.567, 9.449], [0.929, 5.877, 7.856], [10.278, 2.436, 5.83], [5.249, 0.186, 12.138], [7.044, 1.832, 7.185], [7.078, 4.927, 18.223], [2.976, 3.28, 20.679], [6.074, 1.546, 17.159], [1.727, 6.772, 22.265], [5.83, 5.027, 22.689], [2.265, 3.471, 16.557], [3.303, 10.314, 18.43], [0.58, 5.023, 22.692], [1.727, 3.274, 22.265], [4.465, 1.617, 18.951], [8.225, 3.274, 20.68], [7.403, 2.13, 18.409], [10.311, 3.188, 17.242], [9.639, 8.522, 21.161], [6.977, 3.275, 22.266], [3.561, 6.523, 17.049], [3.251, 3.301, 18.391], [0.582, 8.523, 22.686], [4.389, 8.526, 21.161], [5.504, 10.276, 20.876], [4.415, 4.893, 19.09], [5.313, 5.641, 17.412], [2.993, 3.11, 13.733], [0.582, 1.525, 22.688], [8.224, 6.778, 20.679], [1.966, 1.602, 18.435], [8.836, 5.151, 15.892], [3.663, 10.156, 14.343], [3.023, 5.028, 22.638], [8.188, 6.779, 18.576], [0.253, 6.771, 20.876], [4.879, 3.353, 16.961], [5.169, 10.153, 17.495], [0.696, 6.907, 17.262], [10.288, 8.792, 17.234], [9.527, 8.307, 19.069], [0.255, 3.275, 20.875], [2.973, 10.274, 20.678], [1.145, 5.546, 14.831], [9.64, 5.023, 21.162], [1.803, 4.933, 18.548], [8.305, 8.029, 16.925], [1.136, 1.598, 16.55], [1.707, 9.047, 18.055], [8.274, 1.528, 22.637], [1.726, 10.273, 22.263], [6.293, 8.774, 16.491], [7.098, 0.063, 15.971], [1.0, 2.599, 11.986], [9.64, 1.525, 21.162], [5.831, 1.525, 22.691], [6.975, 6.776, 22.264], [8.351, 3.61, 17.361], [3.024, 8.525, 22.636], [2.433, 7.085, 18.538], [3.024, 1.527, 22.631], [10.203, 0.3, 16.967], [8.271, 5.026, 22.634], [4.389, 5.026, 21.162], [9.479, 5.122, 18.88], [8.275, 8.525, 22.638], [8.224, 10.276, 20.68], [0.798, 4.977, 16.688], [5.503, 3.275, 20.877], [2.974, 6.775, 20.679], [5.832, 8.528, 22.688], [6.203, 7.354, 18.107], [0.251, 10.274, 20.876], [3.898, 8.482, 19.106], [4.392, 1.525, 21.16], [6.978, 10.275, 22.267], [5.503, 6.777, 20.874], [2.855, 0.422, 16.108], [9.37, 4.125, 12.178], [8.978, 0.156, 15.52], [1.133, 0.493, 11.613], [2.614, 7.323, 13.361], [0.224, 7.965, 11.269], [10.114, 8.938, 15.121], [0.403, 3.749, 19.043], [6.699, 3.476, 19.488], [2.779, 8.416, 11.79], [2.377, 5.505, 10.108], [2.107, 0.616, 13.317], [4.852, 8.702, 15.075], [3.57, 4.434, 12.554], [8.783, 3.216, 14.34], [3.698, 3.449, 15.356], [4.441, 7.054, 13.88], [6.943, 1.409, 14.323]]}, "structure_after_r2SCAN": {"cell_angstrom": [10.5, 10.5, 28.0], "elements": "Si O Si O Si O Si Si O O O Si O Si O O O Si O O O O Si O Si O O O O Si O O O O O O Si Si Si Si Si O O O O O Si O O O O O O O O O Si O O O Si Si O O O Si O Si O O Si Si O O Hf Hf O O Hf O Hf O O O O Hf Hf O Hf O Hf O O Hf O O O O O Hf O Hf O O O O Hf O O O O Hf O O Hf O O Hf Hf O O Hf O Hf Hf O Hf O O O Hf O O O Hf O O O O O O Hf Hf O O O Li Li O Li O Li Li Li Li O O Li Li Li Li Li", "tags": "010100001111110111111101100110010010111010000111100000100001010011010010121221122121122112221112211121211111221211112211122212121221221222121222111111111111111111", "positions_angstrom": [[3.743, 9.258, 7.406], [8.111, 2.05, 12.961], [0.996, 9.025, 6.564], [4.861, 1.464, 11.014], [5.669, 6.847, 7.572], [3.729, 0.395, 7.619], [1.188, 6.043, 6.245], [9.689, 3.949, 6.014], [8.921, 9.392, 12.698], [4.087, 9.72, 12.35], [8.126, 7.407, 14.136], [8.721, 1.34, 9.427], [1.402, 7.159, 10.099], [0.352, 4.127, 11.554], [6.398, 7.084, 8.997], [6.198, 6.349, 15.526], [3.66, 3.992, 10.698], [7.626, 6.036, 14.843], [0.37, 4.457, 9.956], [8.294, 8.321, 10.379], [5.026, 5.73, 12.628], [7.232, 3.006, 15.807], [3.985, 4.706, 6.366], [7.381, 4.985, 13.618], [1.621, 2.293, 13.425], [5.349, 4.508, 5.441], [6.988, 3.467, 7.274], [8.676, 2.7, 10.269], [0.421, 2.46, 14.526], [10.188, 5.199, 8.679], [9.614, 4.097, 7.641], [8.988, 0.206, 10.517], [8.946, 6.193, 8.964], [3.477, 3.138, 6.605], [1.349, 5.241, 12.201], [4.702, 2.614, 8.686], [6.464, 5.229, 12.264], [9.43, 8.287, 13.786], [4.545, 2.812, 10.262], [4.295, 1.884, 7.302], [8.155, 3.079, 11.772], [2.595, 9.152, 6.257], [4.532, 5.652, 7.617], [8.241, 4.316, 5.308], [0.747, 9.041, 8.175], [5.202, 1.02, 13.611], [1.311, 6.46, 13.356], [7.351, 6.132, 11.224], [-0.021, 7.367, 12.929], [8.18, 1.117, 6.27], [0.695, 7.567, 5.898], [9.844, 1.242, 8.279], [0.072, 10.287, 6.076], [0.232, 5.026, 5.427], [1.453, 9.576, 10.68], [2.716, 5.594, 5.841], [6.854, 4.629, 6.123], [5.634, 1.477, 6.49], [7.288, 1.22, 8.681], [6.609, 10.118, 11.602], [9.772, 1.103, 6.628], [8.115, 9.629, 11.334], [5.046, 8.304, 7.069], [3.22, 8.6, 8.799], [6.626, 3.734, 11.511], [7.748, 6.878, 9.87], [6.85, 6.189, 6.633], [1.696, 8.586, 9.445], [0.929, 5.877, 7.856], [10.278, 2.436, 5.83], [5.232, 0.306, 12.123], [7.044, 1.832, 7.185], [6.881, 5.224, 18.123], [2.732, 3.638, 20.533], [5.893, 1.869, 17.042], [1.483, 7.13, 22.119], [5.586, 5.384, 22.543], [2.051, 3.762, 16.451], [3.118, 10.642, 18.301], [0.336, 5.38, 22.546], [1.484, 3.632, 22.119], [4.26, 1.962, 18.811], [7.981, 3.631, 20.533], [7.192, 2.42, 18.331], [10.128, 3.432, 17.193], [9.395, 8.88, 21.015], [6.733, 3.632, 22.12], [3.404, 6.827, 16.872], [3.043, 3.637, 18.263], [0.339, 8.88, 22.539], [4.146, 8.884, 21.015], [5.26, 10.634, 20.73], [4.191, 5.258, 18.939], [5.134, 5.911, 17.24], [2.933, 3.151, 13.675], [0.338, 1.882, 22.542], [7.98, 7.135, 20.532], [1.763, 1.911, 18.335], [8.764, 5.395, 15.846], [3.614, 10.462, 14.345], [2.779, 5.386, 22.491], [7.979, 7.099, 18.436], [0.009, 7.128, 20.73], [4.689, 3.697, 16.838], [5.015, 10.487, 17.386], [0.542, 7.213, 17.127], [10.128, 9.079, 17.116], [9.304, 8.643, 18.923], [0.011, 3.632, 20.729], [2.73, 10.631, 20.531], [0.998, 5.721, 14.733], [9.396, 5.38, 21.016], [1.607, 5.258, 18.422], [8.132, 8.333, 16.763], [0.939, 1.893, 16.481], [1.535, 9.364, 17.912], [8.03, 1.886, 22.491], [1.482, 10.63, 22.116], [6.148, 9.116, 16.423], [6.95, 0.381, 15.852], [0.963, 2.649, 11.898], [9.396, 1.883, 21.015], [5.588, 1.882, 22.544], [6.732, 7.133, 22.118], [8.174, 3.886, 17.317], [2.78, 8.882, 22.49], [2.286, 7.393, 18.372], [2.78, 1.884, 22.484], [10.011, 0.565, 16.758], [8.027, 5.383, 22.488], [4.146, 5.384, 21.016], [9.295, 5.45, 18.725], [8.031, 8.883, 22.491], [7.98, 10.634, 20.534], [0.56, 5.275, 16.601], [5.259, 3.633, 20.731], [2.73, 7.133, 20.532], [5.588, 8.885, 22.542], [6.022, 7.64, 17.946], [0.007, 10.631, 20.729], [3.721, 8.814, 18.952], [4.148, 1.882, 21.014], [6.734, 10.633, 22.12], [5.259, 7.134, 20.728], [2.733, 0.742, 16.054], [9.345, 4.199, 12.138], [8.828, 0.329, 15.29], [1.06, 0.561, 11.552], [2.6, 7.36, 13.251], [0.13, 8.074, 11.174], [10.055, 9.073, 15.008], [0.228, 4.086, 18.948], [6.444, 3.802, 19.36], [2.718, 8.614, 11.85], [2.364, 5.582, 10.235], [1.974, 0.695, 13.287], [4.732, 8.941, 15.013], [3.559, 4.515, 12.525], [8.934, 3.31, 14.247], [3.479, 3.745, 15.286], [4.413, 7.223, 13.785], [6.844, 1.746, 14.296]]}, "run_times": ["melt and quench of 2 cells with the learned potential PET-MAD, 64 runs (162 atoms): 2,382 to 5,534 s each on 4 vCPUs (AMD EPYC, Intel Xeon).", "r²SCAN relaxation, 125 runs (162 atoms): 84 to 815 s each on 16 vCPUs (AMD EPYC, Intel Xeon).", "HSE06 single point, 4 runs (162 atoms): 413 to 590 s each on 16 vCPUs (AMD EPYC)."]}